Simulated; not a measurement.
{"formula": "MgTe", "space_group": "P6_3mc", "property": "relaxed structure and ground state", "method": {"name": "PBE+D3", "program": "dft", "in_general": "The crystal is relaxed with density functional theory in a plane-wave PAW code, using PBE+D3, with spin. That is PBE, a GGA functional, with the D3(BJ) correction for dispersion forces. DFT starts from a learned potential's guess (PET-MAD or PET-OMat) where that lies near the starting structure, and from the starting structure too where the guess goes far. A few collinear magnetic orders are tried wherever a moment survives, and the relaxation keeps the starting symmetry unless such an order lowers it. All this is at 0 K, for perfectly ordered crystals, without zero-point energy, spin–orbit coupling or a Hubbard U.", "caveats": ["Spin–orbit coupling, which is left out, may narrow this gap. In our tests on 257 tellurides, pooled over methods from PBE and r²SCAN to hybrids and G₀W₀, it took 0.2 eV off the gap in the median, and up to 0.6."]}, "values": {"volume_Å3_per_atom": 32.98, "density_g_per_cm3": 3.82, "formation_energy_eV_per_atom": -0.808, "band_gap_eV": 2.57, "least_direct_gap_eV": 2.57, "magnetic_order": "none"}, "structure": {"cell": {"a": 4.542, "c": 7.385}, "sites": [["Mg", "2b", "1/3", "2/3", 0], ["Te", "2b", "1/3", "2/3", 0.3766]], "relaxed_in": "PBE+D3", "starting_structure": "a measured one from the Crystallography Open Database", "before_relaxation": {"space_group": "P6_3mc", "cell": {"a": 4.54, "c": 7.395}, "sites": [["Mg", "2b", "1/3", "2/3", 0], ["Te", "2b", "1/3", "2/3", 0.37]]}}, "measured": ["Measured at an unlisted temperature: a = 4.540 Å and c = 7.395 Å (Klemm and Wahl, Zeitschrift für anorganische und allgemeine Chemie 266, 289, 1951; COD 1538744). The relaxed volume is 0.1% smaller. In the measured cell, the relaxed fractional coordinates put every atom within 0.03 Å of its measured place."], "notes_on_the_results": {"notes": ["Relaxed MgTe: space group P6_3mc, 4 atoms in the primitive cell, 32.98 Å³ per atom, 3.82 g/cm³", "Neighbours: Mg has 4 Te at 2.78 Å [MgTe₄ tetrahedron]. Te has 4 Mg at 2.78 Å.", "Formation energy: −0.808 eV per atom, from hcp Mg (space group P6_3/mmc) and trigonal Te (space group P3_121).", "Magnetism: no moments survive from a start with parallel spins.", "Band gap (PBE+D3): 2.57 eV, direct, at Γ. Spin–orbit coupling, which is left out, may narrow this gap. In our tests on 257 tellurides, pooled over methods from PBE and r²SCAN to hybrids and G₀W₀, it took 0.2 eV off the gap in the median, and up to 0.6."]}, "run_times": {"this_calculation": ["PBE+D3 single point, 2 runs (4 atoms): 2 s (320 k-points) and 4 s (75 k-points, spin-polarised) on 4 vCPUs.", "PBE+D3 relaxation (4 atoms, 75 k-points, 5 steps): 4 s on 4 vCPUs (AMD EPYC).", "PBE+D3 single point with band energies, 2 runs (4 atoms, 75 k-points): 1 s (bands at 3 k-points) and 9 s (bands at 60 k-points) on 4 vCPUs.", "s-dftd3, D3 dispersion energies at several volumes (4 atoms): 1 s on 4 vCPUs (AMD EPYC).", "Together these used 84 vCPU-seconds."]}}